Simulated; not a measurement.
{"formula": "Ba2PdSn", "space_group": "R3m", "property": "Mössbauer parameters", "of": {"nucleus": "119Sn"}, "method": {"name": "r²SCAN+rVV10", "program": "dft", "known_error": "In our tests its isomer shifts missed 27 measured ones by 0.12 mm/s on average, and its splittings were typically a quarter off, and too large for tin(II)."}, "notes": ["The parameters are for atoms at rest. Velocities are for the γ ray of 23.87 keV. The splitting has the sign of eQVzz, for the excited level's tabulated quadrupole moment Q of −132 mb (Stone, IAEA, INDC(NDS)-0833, 2021).", "The hyperfine field rests on the calculated magnetic order, leaves out its orbital and dipolar parts, and isn't given as a value. At Sb in Pd₂MnSb it was 15% too large (Phys. Rev. C 13, OSTI 7362589).", "The isomer shift is against CaSnO₃ or SnO₂, from the density at the nucleus by a straight line that is fitted to the measured shifts of 27 sites. How well it ranks similar crystals hasn't been tested.", "Spin–orbit coupling is left out, which can move the gradients at and beside Sn. In our tests it moved some heavy elements' by next to nothing, and Bi's in Bi₂Se₃ by over half.", "The gradients are those of the magnetic state, whose order, uneven filling of the orbitals or slight distortion can give a site a gradient or an asymmetry that the structure's symmetry forbids."], "caution": "The crystal's structure or ground state is in some doubt; see the notes after the results.", "values": {"sites": {"Sn": {"isomer_shift_mm_per_s": 1.91, "quadrupole_splitting_mm_per_s": 0.16, "Vzz_1e21_V_per_m2": -1.93, "asymmetry": 0, "Vzz_axis": "along c", "contact_hyperfine_field_T": null}}}, "structure": {"cell": {"a": 4.73, "c": 26.259}, "sites": [["Ba", "3a", 0, 0, 0], ["Ba", "3a", 0, 0, 0.1623], ["Pd", "3a", 0, 0, 0.4142], ["Sn", "3a", 0, 0, 0.7481]], "relaxed_in": "r²SCAN+rVV10", "starting_structure": "a calculated one from the Alexandria database"}, "ground_state": {"method": "r²SCAN+rVV10", "program": "dft", "energy_above_hull_meV_per_atom": 126, "magnetic_order": "ferromagnetic", "kind_of_order_is_decided_in_this_method": false}, "notes_on_the_results": {"notes": ["At Sn the calculation gives a contact hyperfine field of +2.4 T, counted as positive along the crystal's net spin moment.", "By Löwdin's projections, Sn's valence shell holds 1.36 s and 3.02 p electrons, of which the p orbital along the axis of Vzz holds 1.12 electrons, and the two across it 0.95 each on average. These counts move charge from anions to cations, so they compare only between sites with like neighbours, and to about 0.03 electron. In our tests an imbalance of under 0.2 electron followed the gradient poorly. In a few test crystals an s electron was worth about +3.6 mm/s of shift, and a p electron −0.4.", "The remaining notes are on the crystal's structure and ground state.", "The magnetic order is undecided, since no order with opposed spins was tried. DFT often gives a metal weak moments that the real one lacks, so this one's may not be real."]}, "run_times": {"this_property": ["r²SCAN+rVV10 single point with electric field gradients, 2 runs (4 atoms, spin-polarised): 88 s (2,916 k-points) and 2.2 min (6,250 k-points) on 16 vCPUs (AMD EPYC).", "r²SCAN+rVV10 single point (4 atoms, 1,372 k-points, spin-polarised): 57 s on 16 vCPUs (AMD EPYC).", "Together these used 74 vCPU-minutes."]}}